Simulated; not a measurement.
{"formula": "Na3NpZr2S6", "space_group": "C2/m", "property": "relaxed structure and formation energy", "method": {"name": "r²SCAN", "program": "dft", "known_error": "On compounds of Pa to Cm in our tests, with or without rVV10, it missed over 50 measured formation enthalpies by 0.07 to 0.08 eV per atom and 147 volumes by 2.2% on average."}, "notes": ["A learned potential took the relaxation's first steps, and DFT finished it. No distortion of lower symmetry was looked for, except any that an order of spins or orbitals brings, so the crystal may be unstable against one.", "The values with spin–orbit coupling rest on a further run, with no atom moved and the spins started along c. All the others leave it out. With Pa to Cm we haven't tested the coupling's effect on the formation energy against measurement, and it can differ much between functionals and between programs.", "The hull is built from a list of measured and predicted phases of these elements, in the same method. Most of those were relaxed by a learned potential and then loosely by DFT, which in a few left the potential's cell as it was.", "In our tests the cohesive energies of 22 transition metals missed by 0.4 eV per atom on average, and a compound carries its elements' errors in proportion.", "In our tests the cohesive energies of Th to Cm missed by up to 1 eV per atom.", "The states at the Fermi level are averaged over about 0.1 eV.", "A label such as Na1 counts that element's sites, in the structure's order.", "The formation energy is relative to bcc Na, α-Np, ω-Zr (lower in r²SCAN than its usual form) and orthorhombic S₈.", "Our list of phases has no other structure of this formula, so none was compared.", "A partly filled 5f shell has several states in r²SCAN, and a calculation can end in one that is up to 0.1 eV per atom above the lowest, with another gap and another ranking of the magnetic orders. In our tests, r²SCAN's volumes for metals with moments on uranium, plutonium or americium ran from 6% too small to 15% too large.", "The moments on neptunium are the spins alone, without the orbital moment, which opposes the spin and is usually as large or larger. The real moments on neptunium, and their order, may be quite different, and in many such metals they vanish.", "Neptunium has no stable isotope, so this crystal is radioactive.", "DFT can miss strong correlation in the 5f bands of neptunium, so the real states at the Fermi level may be quite different.", "r²SCAN can give a metal moments that are too large, or that the real one lacks, and can choose the wrong order."], "values": {"formation_energy_eV_per_atom": -1.779, "energy_above_hull_meV_per_atom": 32, "cohesive_energy_eV_per_atom": 4.84, "band_gap_eV": 0.0, "states_at_fermi_level_per_eV_per_atom": 0.35, "unenhanced_sommerfeld_coefficient_mJ_per_K2_per_mol_of_atoms": 0.82, "density_g_per_cm3": 4.47, "volume_Å3_per_atom": 21.06, "magnetic_order": "antiferromagnetic", "kind_of_order_is_decided_in_this_method": true, "net_moment_μB_per_formula_unit": 0.0, "formation_energy_with_spin_orbit_eV_per_atom": -1.766, "band_gap_with_spin_orbit_eV": 0.0, "states_at_fermi_level_with_spin_orbit_per_eV_per_atom": 0.35, "dimensions_of_bonding": 3, "is_polar": false, "nearest_neighbours_Å": {"Zr–S": 2.63, "Na–S": 2.77, "Np–S": 2.77}, "neighbours": {"Na1": "6 S (2 at 2.77 and 4 at 2.90 Å) [NaS₆ octahedron, angles 82 to 98°]", "Na2": "6 S (2 at 2.79, 2 at 2.88 and 2 at 2.91 Å) [NaS₆ octahedron, angles 81 to 99°]", "Np": "6 S at 2.77 Å [NpS₆ octahedron]", "Zr": "6 S (4 at 2.63 and 2 at 2.64 Å) [ZrS₆ octahedron, angles 87 to 94°]", "S1": "2 Zr at 2.64 Å, 3 Na (1 at 2.77 and 2 at 2.88 Å) and 1 Np at 2.77 Å", "S2": "2 Zr at 2.63 Å, 1 Np at 2.77 Å and 3 Na (1 at 2.79, 1 at 2.90 and 1 at 2.91 Å)"}, "shortest_distances_of_other_pairs_Å": {"Na–Na": 3.73, "Zr–Zr": 3.8, "Np–Zr": 3.8, "Na–Np": 4.0}, "lowest_mixture_of_other_formulas": [{"formula": "Na2ZrS3", "space_group": "C2/m", "share_of_atoms": 0.5, "formation_energy_eV_per_atom": -1.718, "structure_is_from": "the Materials Project"}, {"formula": "NaNpS2", "space_group": "R-3m", "share_of_atoms": 0.333, "formation_energy_eV_per_atom": -1.927, "structure_is_from": "OQMD"}, {"formula": "ZrS", "space_group": "P-6m2", "share_of_atoms": 0.167, "formation_energy_eV_per_atom": -1.859, "structure_is_by_analogy": true}], "energy_above_that_mixture_meV_per_atom": 32}, "structure": {"cell": {"a": 6.588, "b": 11.42, "c": 7.072, "beta": 108.21}, "sites": [["Na", "2a", 0, 0, 0], ["Na", "4g", 0, 0.3368, 0], ["Np", "2d", 0, 0.5, 0.5], ["Zr", "4h", 0, 0.1672, 0.5], ["S", "4i", 0.2253, 0, 0.7279], ["S", "8j", 0.2518, 0.3246, 0.728]], "relaxed_in": "r²SCAN", "before_relaxation": {"source": "a calculated one from the Alexandria database", "space_group": "C2/m", "cell": {"a": 6.576, "b": 11.39, "c": 7.131, "beta": 107.94}, "sites": [["Na", "2a", 0, 0, 0], ["Na", "4g", 0, 0.3355, 0], ["Np", "2d", 0, 0.5, 0.5], ["Zr", "4h", 0, 0.1668, 0.5], ["S", "4i", 0.2301, 0, 0.7266], ["S", "8j", 0.2484, 0.3272, 0.7262]]}}, "notes_on_the_results": {"notes": ["Through its 6 S, each Na shares edges with 6 Na, 2 Np and 4 Zr, and corners with 2 Np and 4 Zr. Through its 6 S, Np shares edges with 6 Na and 6 Zr, and corners with 6 Na. Through its 6 S, Zr shares edges with 6 Na, 3 Np and 3 Zr, and corners with 6 Na."]}, "run_times": {"relaxation_and_ground_state": ["The learned potential PET-OMat, first guess at the structure, which DFT may not use (12 atoms): 7 s on 4 vCPUs (AMD EPYC).", "r²SCAN single point (12 atoms, 36 k-points, spin-polarised): 42 s on 4 vCPUs (Intel Xeon).", "r²SCAN single point, 11 runs (spin-polarised): from 22 s (12 atoms, 180 k-points, light settings) to 4.1 min (24 atoms, 180 k-points) on 16 vCPUs, summing to 13 min.", "r²SCAN relaxation (12 atoms, 180 k-points, spin-polarised, 6 steps): 2.5 min on 16 vCPUs (Intel Xeon).", "r²SCAN single point with band energies (24 atoms, 180 k-points, bands at 171 k-points, spin-polarised): 12 min on 16 vCPUs (Intel Xeon).", "r²SCAN single point with density of states (24 atoms, 48 k-points, 384-point k-mesh for the density of states, spin-polarised): 96 s on 16 vCPUs (Intel Xeon).", "r²SCAN+SOC single point with density of states (24 atoms, 48 k-points, 384-point k-mesh for the density of states): 26 min on 16 vCPUs (Intel Xeon).", "Together these used 15 vCPU-hours."]}}